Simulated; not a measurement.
{"formula": "Ni(SeO3)2", "space_group": "P2_1/c", "property": "magnetic ground state among collinear orders", "method": {"name": "r²SCAN+U (U = 2.4 eV on Ni)", "program": "dft", "known_error": "On oxides and halides with a U in our tests, it told rightly whether a magnet has a net moment or is an antiferromagnet in 158 of 184, missed measured ordered moments by 0.3 μB on average, and gave an order to 10 of 11 that really have none. Its competing phases and elements may have used any of our builds. Put on one zero, their energies agreed within 0.13 meV per atom in nine of ten, but about one magnetic run in fifty ended in another state."}, "notes": ["In a compound of low-spin Fe, Co or Ni without moments, the gap in r²SCAN+U can be too wide as well as too narrow."], "structure": {"cell": {"a": 4.991, "b": 6.59, "c": 8.64, "beta": 124.47}, "sites": [["Ni", "2a", 0, 0, 0], ["Se", "4e", 0.3153, 0.1722, 0.8003], ["O", "4e", 0.1952, 0.0774, 0.2492], ["O", "4e", 0.2761, 0.7251, 0.5799], ["O", "4e", 0.3035, 0.1618, 0.9977]], "relaxed_in": "r²SCAN+U (U = 2.4 eV on Ni)", "starting_structure": "a guess, made by putting other elements into another crystal's structure, and relaxing or resizing it with learned potentials"}, "values": {"magnetic_order": "none", "kind_of_order_is_decided_in_this_method": true, "net_moment_μB_per_formula_unit": 0.0}, "ground_state": {"method": "r²SCAN+U", "program": "dft", "energy_above_hull_meV_per_atom": 117}, "notes_on_the_results": {"notes": ["No moments survive from a start with parallel spins."]}}